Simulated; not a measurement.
{"film": "amorphous In–Ga oxide (In:Ga = 2:1)", "defect": "one added H", "series": "Added H atoms in amorphous In–Ga oxide (In:Ga = 2:1), from site to site", "method": "Plane-wave PAW DFT in our DFT code, at the one k-point (¼, ¼, ¼) and at the film's own fixed lattice. r²SCAN found the structures, with the middle of a smooth cutoff at 330 eV in the searches and then at 540 eV. HSE06, DD-PBE0 and HISS are single points at those structures, at 510 eV. DD-PBE0 has 1/ε∞ = 0.259 of exact exchange, by the film's calculated ε∞, and HISS is a double range-separated hybrid. An even number of electrons was relaxed without spin, and then tested for a lower magnetic state in r²SCAN, but in the hybrids only at saddles with a narrow gap. \"HSE06, relaxed\" is no single point, but has each structure converged again in HSE06. At each charge DFT relaxed starting structures about the site, and for a full shell that stayed there a learned potential proposed more. The lowest form at the site was taken, which needn't be the lowest in the cell. Where hops were searched, it then settled, step by step, into any lower minimum that it reaches with its electrons kept, either over less than 0.2 eV or, if that minimum is no hop away, by a way no higher than its lowest hop. Values are for the settled form unless they say otherwise. H was searched throughout one sphere, of radius 3.5 Å about an O, so its forms lie at different places. At +1 it's a hydroxyl. At −1 it was searched as H⁻ on metal, and separately as a hydroxyl beside two electrons that metals trap within 4.2 Å of the H, and a level takes the lower of those in each method unless it says otherwise. That second search mostly began by drawing two metals together as the O between them made way. It had no learned potential, hops or settling, so how fast its form arises is unknown, and charge 0 wasn't started from it. A formation energy has the Fermi level at the conduction edge, counts O from ½O₂ and H from ½H₂ at rest, and has Kumagai and Oba's correction for a charge's images. A level (q/q′) is the Fermi level at which those charges tie. Levels are counted from the same method's conduction edge in the perfect cell, with its atoms at rest, so a negative one is in the gap and a positive one in the band. That edge is at Γ, from a 2×2×2 mesh. Electrons that spread over more than a quarter of the atoms are the band's, and give no value. Atoms' shares and charges, lengths and harmonic wavenumbers are r²SCAN's. A free energy adds the ideal gas and three modes for each atom that comes or goes, and no other change in the film's vibrations or edges. To see whether the glass itself had relaxed, each full shell's form was undone, with any missing O put back in the best of up to 25 holes. A form one hop away wasn't, and may include such a gain. It's the end of one of the lowest few hops, and others may end lower. In, Ga and Zn count as bonded to O within 2.65, 2.35 and 2.5 Å, and to H within 2.45, 2.2 and 2.25. A bond to O is broken or made if it passes that by 0.15 Å on both sides. Coordinates are in Å from the O, the vacant site, the H or the middle of two H.", "film's_making": "The film is modelled by 8 cubic, periodic and stoichiometric cells of 180 atoms, with no surface and no hydrogen of their own. A learned potential cooled each from a melt, at 10 K/ps from 1,900 to 700 K, at no pressure. r²SCAN relaxed the cells to zero pressure, though a cube keeps a shear stress of about 1 GPa, and aged them: it put a vacancy (neutral, and +2) or a proton at each O, or a hydride beside each metal atom, relaxed, undid that and relaxed again, and kept any form that was over 0.04 eV lower with no O–O or metal–metal bond. A wider search can still find lower ones. A sputtered or ALD film isn't made so, and its structure may differ.", "known_errors": "At 34 sites r²SCAN's search was repeated with twice the effort and another seed. Of their 60 forms, 49 kept their energy within 0.05 eV. Seven came out lower, by up to 0.4 eV (about 30% of r²SCAN's gap), and four higher, by up to 0.75. Forms in five compositions were relaxed again in cells eight times as large, in r²SCAN at the lower cutoff and with no new search. Some bare vacancies then gave their electrons to the band, and fell by 0.4 to 1.5 eV (30% of r²SCAN's gap or more), so the small cell can hold forms that a film wouldn't. They were all three neutral ones whose filled level lay within 0.3 eV of the conduction edge, three of 13 from there to 0.7, and seven of nine at +1 within 0.6, but none of 13 deeper forms. With electrons kept at the defect, 39 levels moved by 0.05 eV (root mean square; 4% of that gap), and 81 formation energies by 0.06, but 20 others, in which more than five atoms move over 0.5 Å, by 0.18 (15%). At the same structures, 16 r²SCAN levels differed in VASP by 0.04 eV, and 40 formation energies by 0.07 (root mean squares; 3 and 5% of the gap). From each method's conduction edge, 29 levels lay on average 0.57 eV higher in r²SCAN than in the RPA with G₀W₀'s edge, and 0.40 higher in HSE06 (19 and 14% of G₀W₀'s gap). DD-PBE0's and HISS's differed from the RPA's by 2 and 5% of it (root mean squares), though their gaps are 17% wider. Those tests were made before the hydroxyl was searched at −1. With about twice the starts its energy stayed within 0.05 eV at 17 of 24 sites, fell at six, by up to 0.3 eV (about 25% of r²SCAN's gap), and rose at one, by 0.4. A site then also starts from the whole cell's other minima, which lowered about one in eight, by a median of 0.3 eV and up to 1.2. Others may be missed by as much. In cells eight times as large, 20 forms with two electrons trapped beside one H were relaxed again too. Five of the nine whose filled level lay over r²SCAN's conduction edge or within 0.3 eV of it gave them to the band, but none of 11 deeper ones. With their electrons kept, their levels moved by 0.05 eV (root mean square; 3% of r²SCAN's gap). With the hydroxyl, 13 r²SCAN levels differed in VASP by 0.02 eV (2% of the gap), and 11 lay on average 0.57 eV over the RPA's, HSE06's 0.36 over, DD-PBE0's 0.04 under and HISS's 0.06 over (19, 12, 1 and 2% of G₀W₀'s gap). The correction for images puts its whole charge at the H, which by a model of two point charges lowers its level by about 0.02 eV.", "lab_check": "We found no measured thermodynamic level or formation energy of this defect in an amorphous film, so those and their trends with composition are unchecked. r²SCAN and HSE06 make H a shallow donor in crystalline ZnO, In₂O₃ and β-Ga₂O₃, as H or muonium is observed to be, while DD-PBE0 and HISS put its (+1/−1) level 0.3 eV under β-Ga₂O₃'s conduction edge. In dense amorphous InGaZnO₄ each method makes the lowest H⁺ stabler than the lowest H⁻ up to the conduction edge, in all eight cells, and in HSE06 no neutral atom was stable at any of 58 sites, as measured carriers and muons imply. A hydroxyl beside two trapped electrons, which was searched after that check, is stabler than the cell's lowest H⁺ at the edge in one of them in DD-PBE0 and HISS, and in none in r²SCAN or HSE06. With no bar set, H⁻'s filled level there (at the 50 or so sites where it stood out from the valence band) was on average 27% shallower in HSE06 than a measured state that grows with H but may be OH's, and 3 to 6% deeper in HISS and DD-PBE0. Five of hydrogen's harmonic wavenumbers in crystalline ZnO and In₂O₃ were 5.3% from measured ones in r²SCAN (root mean square, with the stretches' anharmonicity taken out), which just misses our bar of 5%. HSE06's gap of amorphous InGaZnO₄ is 21% under measured ones, and DD-PBE0's and HISS's are 8 to 9% over.", "cell": {"atoms": "In48 Ga24 O108", "side_Å": 13.19, "film's_density_g/cm³": 6.44}, "site": "cell 4, site 86, an O that was chosen at random, apart from its cell's others", "cell's_gap_eV": {"r²SCAN": 1.5, "HSE06": 2.51, "DD-PBE0": 3.29, "HISS": 3.47, "HSE06, relaxed": 2.59}, "calculated_static_permittivity_in_the_correction": 14.8, "charges": [{"charge": "+1", "starting_structures": "59, of which 9 went to another place or bonding", "hydrogen_is": "a hydroxyl", "hydrogen": [{"nearest_O_Å": 1.026, "next_O_Å": 1.51, "between_those_O_Å": 2.48, "nearest_O's_metals": "Ga at 1.86 Å (5 O), In at 2.16 Å (5 O)", "Bader_charge_e": 0.63}], "from_the_chosen_site_Å": 3.46, "film's_change": {"furthest_move": "In by 0.59 Å", "move_over_0.5_Å": "1 In and 1 O", "bonds_broken": "1 In–O", "bonds_made": "1 In–O"}, "atoms_within_3.5_Å_xyz": "H 0.00 0.00 0.00; O 0.87 0.35 -0.42; O -1.02 -1.07 0.32; In 0.75 -1.37 -1.71; Ga 0.69 2.07 -1.10; Ga -1.24 -1.13 2.12; O -0.97 2.63 -0.50; In 0.51 1.89 2.29; O 0.05 -0.09 3.11; In -2.23 -1.92 -1.21; O -0.96 -1.01 -2.87; O 1.53 2.85 0.62; O 2.31 -2.42 -0.88; O -3.36 0.97 0.02", "H's_wavenumbers_cm⁻¹": [2578, 1223, 1053], "formation_energy_eV": {"r²SCAN": -1.01, "HSE06": -0.92, "DD-PBE0": -0.58, "HISS": -0.6, "HSE06, relaxed": -0.84}, "of_which_the_images'_correction_in_r²SCAN_eV": 0.09, "a_lower_form_one_hop_away": {"hop": "the proton moves to another O", "barrier_in_r²SCAN_eV": 0.69, "formation_energy_eV": {"r²SCAN": -1.22, "HSE06": -1.13, "DD-PBE0": -0.8, "HISS": -0.81, "HSE06, relaxed": -1.09}}, "to_add_for_a_free_energy_eV": {"for its H, against 0.05 bar of H₂": {"100 °C": 0.42}}}, {"charge": "0", "searched_without": "any start from the hydroxyl beside trapped electrons, which with one electron may be a form too, and the lowest", "starting_structures": "3, of which 3 gave electrons to the conduction band", "no_form": "r²SCAN found none here, and the hybrids weren't tried."}, {"charge": "−1", "searched_as": "H⁻ on metal", "starting_structures": "45, of which 5 went to another place or bonding and 17 gave electrons to the conduction band", "hydrogen_is": "H on metal", "hydrogen": [{"nearest_O_Å": 2.297, "its_metals": "Ga at 1.68 Å (4 O), In at 1.90 Å (5 O)", "Bader_charge_e": -0.4}], "from_the_chosen_site_Å": 3.31, "film's_change": {"furthest_move": "In by 0.51 Å", "move_over_0.5_Å": "1 In", "bonds_broken": "2 In–O", "bonds_made": "1 In–O"}, "atoms_within_3.5_Å_xyz": "H 0.00 0.00 0.00; Ga -0.54 -1.45 0.67; In 1.02 1.26 1.00; O -0.29 -1.97 -1.15; O 0.72 -0.57 2.22; O -1.01 1.84 1.31; O 1.99 0.00 -1.60; O -0.40 2.08 -1.76; O -2.24 -1.05 1.53; Ga 1.29 1.53 -2.28; O -2.79 0.44 -1.23; In -2.13 2.30 -0.57; O 2.08 2.39 -0.61; O 3.10 0.42 1.14; In 1.28 -1.66 -2.64", "H's_wavenumbers_cm⁻¹": [1508, 1186, 654], "highest_filled_Kohn–Sham_level_with_over_8%_on_H,_where_near_or_over_the_valence_edge_eV": {"r²SCAN": -0.84, "HSE06": -1.65, "DD-PBE0": -2.4, "HISS": -2.42}, "formation_energy_eV": {"r²SCAN": 1.77, "HSE06": 1.59, "DD-PBE0": 1.25, "HISS": 1.18}, "of_which_the_images'_correction_in_r²SCAN_eV": 0.11, "to_add_for_a_free_energy_eV": {"for its H, against 0.05 bar of H₂": {"100 °C": 0.32, "250 °C": 0.45}}}, {"charge": "−1", "searched_as": "a hydroxyl beside two trapped electrons", "starting_structures": "97, of which 59 gave electrons to the conduction band, 12 went to another place or bonding and 4 trapped their charge elsewhere in the film", "hydrogen_is": "a hydroxyl", "hydrogen": [{"nearest_O_Å": 0.994, "next_O_Å": 1.72, "between_those_O_Å": 2.7, "nearest_O's_metals": "Ga at 1.87 Å (5 O), In at 2.16 Å (6 O)", "Bader_charge_e": 0.63}], "trapped_electrons": {"of_the_highest_filled_level": "In with 4 O has 25% (and gains 0.70 e), In with 4 O has 15% (and gains 0.45 e)", "closest_of_those_metals": "In–In at 2.81 Å, against 4.10 in the perfect film"}, "from_the_chosen_site_Å": 2.93, "film's_change": {"furthest_move": "In by 1.26 Å", "move_over_0.5_Å": "2 In and 1 O", "bonds_broken": "4 In–O", "bonds_made": "2 In–O"}, "atoms_within_3.5_Å_xyz": "H 0.00 0.00 0.00; O 0.43 0.17 -0.88; O -0.44 -0.46 1.60; O -1.75 -1.54 -0.51; Ga 0.02 1.89 -1.47; In -0.13 -1.54 -2.07; Ga -1.98 -1.42 1.30; O 0.92 2.68 0.05; O 1.90 0.76 2.07; In 1.42 -1.27 2.37; O -1.68 2.40 -0.98; In -0.38 1.26 2.82; In 2.72 1.55 0.30; O 1.56 -2.63 -1.46; O 0.99 -3.05 1.29", "H's_wavenumbers_cm⁻¹": [3137, 1172, 915], "trapped_electrons'_Kohn–Sham_level_eV": {"r²SCAN": -0.4, "HSE06": -0.98, "DD-PBE0": -1.71, "HISS": -1.53, "HSE06, relaxed": -1.11}, "formation_energy_eV": {"r²SCAN": 0.59, "HSE06": 0.17, "DD-PBE0": -0.17, "HISS": -0.28, "HSE06, relaxed": 0.13}, "of_which_the_images'_correction_in_r²SCAN_eV": 0.1, "to_add_for_a_free_energy_eV": {"for its H, against 0.05 bar of H₂": {"100 °C": 0.44}}, "relaxed_at_+1,_in_r²SCAN_at_the_lower_cutoff": {"over_the_form_given_at_+1_eV": 0.0, "film's_furthest_atom_from_its_first_place_Å": 0.58}}], "level_(+1/−1)_from_the_conduction_edge_eV": {"r²SCAN": 0.8, "HSE06": 0.55, "DD-PBE0": 0.21, "HISS": 0.16, "HSE06, relaxed": 0.49}, "that_level_with_each_form_at_−1_eV": {"searched as H⁻ on metal": {"r²SCAN": 1.39, "HSE06": 1.25, "DD-PBE0": 0.91, "HISS": 0.89}, "searched as a hydroxyl beside two trapped electrons": {"r²SCAN": 0.8, "HSE06": 0.55, "DD-PBE0": 0.21, "HISS": 0.16, "HSE06, relaxed": 0.49}}, "that_level_with_the_lower_forms_one_hop_away_eV": {"r²SCAN": 0.91, "HSE06": 0.65, "DD-PBE0": 0.31, "HISS": 0.27, "HSE06, relaxed": 0.61}, "stable_charge_at_the_conduction_edge,_before_any_hop": {"r²SCAN": "+1", "HSE06": "+1", "DD-PBE0": "+1", "HISS": "+1", "HSE06, relaxed": "+1"}, "those_methods_agree_on_it": true, "notes": ["In the first form at −1, relaxing in HSE06 led to another structure, with a move of 0.6 Å, so that has no value."], "note_on_the_runs": "A run of rough relaxations has up to four, with the time of all and the steps of the longest.", "run_times": ["rough r²SCAN relaxations of a search, in our DFT code, 29 runs (180 to 181 atoms): 49 to 694 s each on 8 vCPUs (AMD EPYC, Intel Xeon).", "relaxations with a learned potential, and not DFT, 2 runs (181 atoms): 8 to 9 s each on one shared H100.", "r²SCAN relaxation and single point, in our DFT code, 3 runs (181 atoms): 172 to 328 s each on 8 vCPUs (AMD EPYC, Intel Xeon).", "single points in HSE06, DD-PBE0, HISS, with the search for lower states, in our DFT code, 2 runs (181 atoms): 48 s each on one H100.", "HSE06 relaxation and single point, in our DFT code, 2 runs (181 atoms): 27 to 28 s each on one H100.", "r²SCAN force constants by finite differences, in our DFT code, 3 runs (181 atoms): 197 to 742 s each on 8 vCPUs (AMD EPYC, Intel Xeon).", "rough r²SCAN relaxations of a search, in our DFT code, 30 runs (180 to 181 atoms): 180 to 2,706 s each on 4 vCPUs (AMD EPYC, Intel Xeon).", "the molecule H₂ in each method, in our DFT code (2 atoms): 61 s on one H200.", "single points in HSE06, DD-PBE0, HISS, with the search for lower states, in our DFT code (181 atoms): 1,621 s on 16 vCPUs (Intel Xeon).", "HSE06 relaxation and single point, in our DFT code (181 atoms): 573 s on 16 vCPUs (AMD EPYC).", "rough r²SCAN relaxations of a search, in our DFT code (180 atoms): 8 s on one H200.", "r²SCAN relaxation and single point, in our DFT code (180 atoms): 13 s on one H200.", "single points in HSE06, DD-PBE0, HISS, with the search for lower states, in our DFT code (180 atoms): 53 s on one H200.", "HSE06 relaxation and single point, in our DFT code (180 atoms): 27 s on one H200.", "single points in r²SCAN, HSE06, DD-PBE0, HISS, with the search for lower states, in our DFT code (180 atoms): 131 s on one H200.", "single points in HSE06, with the search for lower states, in our DFT code (180 atoms): 43 s on one H200."]}